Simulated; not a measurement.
{"formula": "K3HoV2O8", "space_group": "P-3m1", "property": "orbital make-up of the electronic states", "method": {"name": "r²SCAN, with Löwdin's projections of the states", "program": "our DFT code", "known_error": "In our tests on 61 crystals, our DFT code and VASP agreed within 0.05 eV on a centre and 1 point on a share nine times in ten, but another choice of orbitals often changes a share by 10 to 60% of itself, and typically moves a centre by 0.1 eV, or by 0.3 for an early metal's d and 0.7 for a metal's p."}, "notes": ["Our DFT code projects the states on free atoms' orbitals, made orthogonal by Löwdin's method, and our own script averages over energy, so counts and shares are approximate.", "A shell's centre is the mean energy of the middle 80% of its filled states, over all its element's atoms, and its marks are the means around their 10% and 90% points. Its count includes its share of the bonds, so a formally empty shell has one too.", "What a shell has below the lowest energy that is counted, as in the 2s bands of N, O and F, is left out, so its count can be short.", "Energies are from the valence-band top, and states are counted down to −12 eV, or −17 for K 3p. A shell may have gaps between its marks, so its centre is a mean and needn't be a level. Weight in a distant band can pull a mark far out, and the centre too.", "The shares of the highest filled and the lowest empty state are means over any states that are degenerate with them. Those within 0.3 eV can differ, since a flatter band nearby can outweigh that state.", "The rest of the states lies in shells that aren't named, such as most elements' outer s, or in no orbital, as between the atoms. Most metals' empty p shells aren't projected on, so their neighbours' counts and shares take in part of that weight.", "The d shell of Ho is wide enough to take in part of the neighbours' states, so its weight in the filled states can be too high.", "The remaining notes are on the crystal's structure and ground state.", "Ho is calculated as trivalent, with its 4f electrons held in the core, so their moment and levels are left out. Its PAW file is pslibrary's, regenerated with an added f projector that was set by agreement with VASP.", "The gap in r²SCAN is usually too narrow, but the 4f levels that are left out, above all Pr's and Tb's, can really lie inside a wide gap, and make the real one narrower still."], "values": {"filled_shells": {"K 3p": {"electrons_per_atom": 6.0, "centre_eV": -11.4, "lower_mark_eV": -11.5, "upper_mark_eV": -11.3}, "Ho 5d": {"electrons_per_atom": 1.2, "centre_eV": -2.55, "lower_mark_eV": -3.5, "upper_mark_eV": -1.0}, "V 3d": {"electrons_per_atom": 3.0, "centre_eV": -2.76, "lower_mark_eV": -3.4, "upper_mark_eV": -2.1}, "O 2p": {"electrons_per_atom": 4.9, "centre_eV": -1.68, "lower_mark_eV": -3.1, "upper_mark_eV": -0.3}}, "shares_within_0.3_eV_of_the_valence_band_top_percent": {"O 2p": 98, "V 3d": 1, "the rest": 1}, "shares_within_0.3_eV_of_the_conduction_band_bottom_percent": {"V 3d": 66, "O 2p": 19, "Ho 5d": 12, "the rest": 4}, "shares_of_the_highest_filled_state_percent": {"O 2p": 99, "the rest": 1}, "shares_of_the_lowest_empty_state_percent": {"V 3d": 66, "Ho 5d": 16, "O 2p": 15, "the rest": 4}}, "structure": {"cell": {"a": 5.902, "c": 7.51}, "sites": [["K", "1a", 0, 0, 0], ["K", "2d", "1/3", "2/3", 0.3182], ["Ho", "1b", 0, 0, 0.5], ["V", "2d", "1/3", "2/3", 0.7599], ["O", "2d", "1/3", "2/3", 0.9789], ["O", "6i", 0.1746, 0.8254, 0.6779]], "relaxed_in": "r²SCAN", "starting_structure": "a calculated one from the Open Quantum Materials Database"}, "ground_state": {"method": "r²SCAN", "program": "our DFT code", "energy_above_hull_meV_per_atom": 0, "magnetic_order_without_4f_moments": "none"}, "notes_on_the_results": {"notes": ["The highest energy at which K 3p holds most of the states is −11.28 eV, and the next band begins 7.70 eV above that."]}, "run_times": {"this_property": ["Our DFT code, r²SCAN single point with density of states (14 atoms, 100 k-points, 968-point k-mesh for the density of states): 14 s on 16 vCPUs (AMD EPYC)."]}}